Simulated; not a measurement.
{"conductor": "Os (hcp)", "space_group": "P6_3/mmc (194)", "shape": "a free-standing (11-20) film", "atoms_in_the_bare_cut's_repeat": "Os6", "nominal_thickness_nm_at_r²SCAN's_lattice": 0.41, "series": ["The (11-20) films of Os (hcp)"], "about": "The ballistic conductance counts the channels that are open along the current, with the atoms at rest. It's the most that this perfect periodic structure could pass, with ideal contacts, and isn't a resistivity: a real line conducts far less once it's longer than a mean free path, and roughness can scatter its surface's states most.", "method": "Plane-wave PAW DFT in VASP, in r²SCAN, PBEsol, RPBE and PBEsol+SOC, at 450 eV, with the datasets Os, about 15 Å of vacuum and no dipole correction. The structure is r²SCAN's, and in PBEsol and RPBE it's scaled evenly to that method's own bulk volume, without being relaxed again. PBEsol+SOC adds spin–orbit coupling to PBEsol's converged potential, without further self-consistency. The self-consistent run, which gives the work function, has a Gaussian smearing of 0.06 eV, and k-points that span 60 Å or more. In its fixed potential we took the bands and their slopes at 110 k-points in r²SCAN. Our own script then continued each level linearly across its cell of that mesh, found the chemical potential at 300 K, and averaged the number of open channels over the electrons' energies. The bulk's values are calculated likewise, along the same direction. The nominal thickness is that of a layer that holds the conductor's atoms at the bulk's mean volume for an atom. The excess energy is at 0 K, over as much of the bulk crystal as its atoms make. 1 fΩ m² is 10⁻¹⁵ Ω m², and one quantum is 77.5 µS.", "structure_found_by": "It's a flat cut through the crystal. It keeps r²SCAN's bulk lattice along its plane, in the shortest repeat. PBEsol relaxed all its atoms, both as cut and from a shaken start with no symmetry. The shaken one ended no lower, to within 4 meV, so r²SCAN then relaxed the other. Longer repeats and other packings weren't searched, so it needn't be the lowest form, and a real film might reconstruct or break up. r²SCAN's relaxation has 0.1 eV of smearing, and k-points that span 40 Å or more. With those it also tried a start with parallel moments and one with mixed signs. Moments lowered it, but were all under 0.1 μB once it had relaxed again. r²SCAN's final run at that structure had no spin and a conductance along [0001] of 1.51 per fΩ m². Another start ended 66 meV lower, with a largest moment of 0.43 μB and a conductance along [0001] of 0.831 per fΩ m². We then relaxed it once more, from that other start, with the final run's settings, and with each stage taking the last one's density. It then lay 72 meV below the first of those two states. The results are all at this last structure, where the other methods start from its moments, and take a start from larger ones only if it ends over 3 meV lower. Another magnetic order may be lower still.", "tests": "Our sums gave free electrons' exact conductance within 1% in one, two and three dimensions, but they can miscount at a node or a small gap, usually upwards, unless the mesh there is very fine. Several metals' bulk conductances are within about 1% of those that a second code, our DFT code, gave by another method, and CoSi's and CuAl2's within 3%. A finer mesh moved most tested bulks' by at most about 1%. In seven films, of Cu, Ru, Mo, NiAl, MoP, CoSi and NbAs, a cutoff of 600 eV, 5 Å more vacuum, denser k-points or a finer mesh for the bands moved r²SCAN's conductance by at most 1.1%, its excess energy by 0.4% and its work function by 0.03 eV (0.7%). ", "lab_check": "The conductance hasn't been checked against measurements. The work functions missed our check, on 24 clean faces of ten elements, in films of 1.5 nm or more, against Derry, Kern and Worth's recommended values (as arXiv:1902.07811 quotes them). On average r²SCAN's were 0.28 eV (5.9%) off, PBEsol's 0.20 eV (4.2%) and RPBE's 0.41 eV (8.7%), mostly too low, where our mark was 5%. Their changes between faces were 38 to 43% off, against a mark of 35%, though about 89% had the right sign.", "doubts": ["Some of these results are doubtful; see the notes after them."], "results": {"r²SCAN": {"ballistic_conductance_along": {"[0001]": {"in_quanta_of_2e2_over_h_per_nm_of_width": 3.95, "per_area_of_the_cross_section_per_fOhm_m2": 0.745, "the_bulk's_per_fOhm_m2": 1.44, "over_the_bulk's": 0.518, "quanta_with_the_chemical_potential_shifted_by_eV": {"-0.2": 5.59, "-0.1": 4.22, "+0.1": 4.46, "+0.2": 5.36}, "percent_in_the_up_spin": 50, "conductivity_over_the_bulk's_if_all_states_had_one_lifetime": 0.258}, "[1-100]": {"in_quanta_of_2e2_over_h_per_nm_of_width": 3.33, "per_area_of_the_cross_section_per_fOhm_m2": 0.628, "the_bulk's_per_fOhm_m2": 1.12, "over_the_bulk's": 0.559, "quanta_with_the_chemical_potential_shifted_by_eV": {"-0.2": 3.78, "-0.1": 3.26, "+0.1": 3.53, "+0.2": 4.63}, "percent_in_the_up_spin": 50, "conductivity_over_the_bulk's_if_all_states_had_one_lifetime": 0.299}}, "density_of_states_at_the_chemical_potential_per_eV_and_atom_of_the_conductor": 0.786, "the_bulk's_density_of_states": 0.577, "work_function_eV": 4.95, "excess_energy_eV_per_atom": 1.668, "excess_energy_per_nominal_surface_J_m2": 3.91, "moments_in_the_atoms'_spheres_muB": {"least": -0.45, "most": 0.45, "sum": 0.0}}, "PBEsol": {"lengths_scaled_by": 0.9967, "ballistic_conductance_along": {"[0001]": {"in_quanta_of_2e2_over_h_per_nm_of_width": 8.24, "per_area_of_the_cross_section_per_fOhm_m2": 1.56, "the_bulk's_per_fOhm_m2": 1.45, "over_the_bulk's": 1.08, "quanta_with_the_chemical_potential_shifted_by_eV": {"-0.2": 6.94, "-0.1": 7.16, "+0.1": 8.08, "+0.2": 8.29}, "conductivity_over_the_bulk's_if_all_states_had_one_lifetime": 0.537}, "[1-100]": {"in_quanta_of_2e2_over_h_per_nm_of_width": 5.5, "per_area_of_the_cross_section_per_fOhm_m2": 1.04, "the_bulk's_per_fOhm_m2": 1.14, "over_the_bulk's": 0.916, "quanta_with_the_chemical_potential_shifted_by_eV": {"-0.2": 4.0, "-0.1": 4.66, "+0.1": 5.82, "+0.2": 5.62}, "conductivity_over_the_bulk's_if_all_states_had_one_lifetime": 0.385}}, "density_of_states_at_the_chemical_potential_per_eV_and_atom_of_the_conductor": 1.37, "the_bulk's_density_of_states": 0.59, "work_function_eV": 4.84, "excess_energy_eV_per_atom": 1.77, "excess_energy_per_nominal_surface_J_m2": 4.18, "moments_in_the_atoms'_spheres_muB": "none"}, "RPBE": {"lengths_scaled_by": 1.0085, "ballistic_conductance_along": {"[0001]": {"in_quanta_of_2e2_over_h_per_nm_of_width": 8.0, "per_area_of_the_cross_section_per_fOhm_m2": 1.5, "the_bulk's_per_fOhm_m2": 1.41, "over_the_bulk's": 1.06, "quanta_with_the_chemical_potential_shifted_by_eV": {"-0.2": 6.68, "-0.1": 6.99, "+0.1": 7.83, "+0.2": 8.1}, "conductivity_over_the_bulk's_if_all_states_had_one_lifetime": 0.53}, "[1-100]": {"in_quanta_of_2e2_over_h_per_nm_of_width": 5.36, "per_area_of_the_cross_section_per_fOhm_m2": 1.0, "the_bulk's_per_fOhm_m2": 1.12, "over_the_bulk's": 0.896, "quanta_with_the_chemical_potential_shifted_by_eV": {"-0.2": 3.88, "-0.1": 4.52, "+0.1": 5.81, "+0.2": 5.58}, "conductivity_over_the_bulk's_if_all_states_had_one_lifetime": 0.386}}, "density_of_states_at_the_chemical_potential_per_eV_and_atom_of_the_conductor": 1.41, "the_bulk's_density_of_states": 0.629, "work_function_eV": 4.6, "excess_energy_eV_per_atom": 1.492, "excess_energy_per_nominal_surface_J_m2": 3.44, "moments_in_the_atoms'_spheres_muB": "none"}, "PBEsol+SOC": {"lengths_scaled_by": 0.9967, "ballistic_conductance_along": {"[0001]": {"in_quanta_of_2e2_over_h_per_nm_of_width": 7.24, "per_area_of_the_cross_section_per_fOhm_m2": 1.37, "the_bulk's_per_fOhm_m2": 1.39, "over_the_bulk's": 0.982, "quanta_with_the_chemical_potential_shifted_by_eV": {"-0.2": 5.64, "-0.1": 6.48, "+0.1": 7.11, "+0.2": 7.48}, "conductivity_over_the_bulk's_if_all_states_had_one_lifetime": 0.382}, "[1-100]": {"in_quanta_of_2e2_over_h_per_nm_of_width": 4.19, "per_area_of_the_cross_section_per_fOhm_m2": 0.793, "the_bulk's_per_fOhm_m2": 1.09, "over_the_bulk's": 0.726, "quanta_with_the_chemical_potential_shifted_by_eV": {"-0.2": 3.08, "-0.1": 3.46, "+0.1": 4.59, "+0.2": 4.94}, "conductivity_over_the_bulk's_if_all_states_had_one_lifetime": 0.245}}, "density_of_states_at_the_chemical_potential_per_eV_and_atom_of_the_conductor": 1.37, "the_bulk's_density_of_states": 0.603}}, "agreement_on_the_conductance_per_area": {"[0001]": {"range_across_methods_as_percent_of_their_mean": 63, "it_is": "above the bulk's in some methods, and below it in others"}, "[1-100]": {"range_across_methods_as_percent_of_their_mean": 48, "it_is": "below the bulk's in every method"}}, "inside_the_film": {"about": "In r²SCAN. The shares of the conductance along [0001] weigh each state by its projections on the atoms' spheres, which favour d orbitals.", "layers": 3, "spacings_of_the_top_layers_in_the_bulk_and_here_A": [[1.37, 1.248], [1.37, 1.248]], "percent_of_the_conductance_by_layer_from_the_top": [["Os2", 28.0], ["Os2", 44.0], ["Os2", 28.0]]}, "structure_in_r²SCAN": {"repeat_A": [[4.3192, 0.0, 0.0], [0.0, 4.7467, 0.0]], "currents'_directions": {"[0001]": [1.0, 0.0, 0.0], "[1-100]": [0.0, 1.0, 0.0]}, "atoms_A": [["Os", 5.399, 0.618, 7.602], ["Os", 3.239, -0.618, 7.602], ["Os", 5.399, 3.002, 8.85], ["Os", 3.239, 1.745, 8.85], ["Os", 5.399, 0.618, 10.098], ["Os", 3.239, -0.618, 10.098]], "their_moments_muB": [-0.45, 0.45, 0.07, -0.07, -0.45, 0.45]}, "notes_on_the_results": {"doubts": ["It has moments in r²SCAN, unlike the bulk in these runs. r²SCAN tends to overestimate a metal's moments, so they may be too large or spurious.", "The methods differ by over half on the largest moment, which is part of their spread.", "In r²SCAN two starts ended in different states of the spins, and this is the lowest that we found."]}, "run_times": ["r²SCAN relaxation of a bulk crystal, in VASP, 2 runs (2 atoms): 18 to 80 s each on 16 vCPUs (AMD EPYC, Intel Xeon).", "r²SCAN bands of a bulk crystal, in VASP (2 atoms): 145 s on 16 vCPUs (AMD EPYC).", "PBEsol relaxation of a bulk crystal, in VASP, 2 runs (2 atoms): 9 to 31 s each on 16 vCPUs (AMD EPYC, Intel Xeon).", "PBEsol bands of a bulk crystal, in VASP (2 atoms): 44 s on 16 vCPUs (Intel Xeon).", "RPBE relaxation of a bulk crystal, in VASP, 2 runs (2 atoms): 13 to 30 s each on 16 vCPUs (AMD EPYC, Intel Xeon).", "RPBE bands of a bulk crystal, in VASP (2 atoms): 77 s on 16 vCPUs (AMD EPYC).", "PBEsol bands with spin–orbit coupling of a bulk crystal, in VASP (2 atoms): 180 s on 16 vCPUs (Intel Xeon).", "PBEsol relaxation of a film, in VASP, 2 runs (6 atoms): 95 to 200 s each on 16 vCPUs (AMD EPYC).", "r²SCAN relaxation of a film, in VASP, 2 runs (6 atoms): 317 to 887 s each on 16 vCPUs (AMD EPYC, Intel Xeon).", "r²SCAN single point of a film, in VASP, 4 runs (6 atoms): 318 to 1,545 s each on 16 vCPUs (AMD EPYC, Intel Xeon).", "r²SCAN relaxation of a film, in VASP, which ended unfinished, 2 runs (6 atoms): 4,422 to 6,342 s each on 16 vCPUs (Intel Xeon).", "r²SCAN bands of a film, in VASP, 2 runs (6 atoms): 359 to 2,017 s each on 16 vCPUs (AMD EPYC).", "r²SCAN single point of a bulk crystal, in VASP (2 atoms): 120 s on 16 vCPUs (AMD EPYC).", "PBEsol bands of a film, in VASP, 2 runs (6 atoms): 265 to 456 s each on 16 vCPUs (Intel Xeon).", "PBEsol single point of a bulk crystal, in VASP (2 atoms): 35 s on 16 vCPUs (Intel Xeon).", "RPBE bands of a film, in VASP, 2 runs (6 atoms): 176 to 649 s each on 16 vCPUs (AMD EPYC, Intel Xeon).", "RPBE single point of a bulk crystal, in VASP (2 atoms): 25 s on 16 vCPUs (AMD EPYC).", "PBEsol bands with spin–orbit coupling of a film, in VASP, 2 runs (6 atoms): 552 to 675 s each on 16 vCPUs (AMD EPYC).", "r²SCAN relaxation and then bands of a film, in VASP (6 atoms): 1,888 s on 16 vCPUs (Intel Xeon).", "PBEsol single point of a film, in VASP (6 atoms): 176 s on 16 vCPUs (AMD EPYC).", "RPBE single point of a film, in VASP (6 atoms): 397 s on 16 vCPUs (Intel Xeon)."]}